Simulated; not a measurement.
{"formula": "ZnSe", "space_group": "F-43m", "property": "a dopant's or impurity's charge states, levels and formation energy", "of": {"defect": "Sn on Zn's site"}, "series": ["Guests on Zn's site in ZnSe (F-43m)", "Sn on Zn's site in different crystals"], "results": {"r²SCAN": {"method": {"name": "r²SCAN supercell at one k-point, searched from several starting structures in PBEsol, corrected for its size, and set against HSE06's band edges, with the energies of the states that are stable or nearly so from a larger supercell of 128 atoms", "program": "VASP 6.6.1 for the supercells and the alignment of the band edges, and our DFT code for the host's permittivities, gap in HSE06 and competing phases, with our own scripts for the search, the relaxations and the size correction", "known_error": "As it's run here, against 16 measured levels of s and p elements on a site (12 in Si or Ge), this method was 0.09 eV off on average, or 7% of the gap (34% at worst), where guessing mid-gap is 31% off. That passed our mark. It gave no value for 2 more. The tests of the method as it's run here weren't blind: the calculation, and our rules for which values count, were refined after results on those cases had been seen, though nothing was fitted to them. Formation energies were checked only for 8 interstitial 3d metals in Si, and were 0.43 eV (16%) from measured ones on average, and mostly too low.", "formation_energies": "They are VASP's, all shifted by under 0.01 eV, which is our DFT code's difference from it on single points at a charge of +1, each with its own elements. That is because VASP's PAW files here are lighter."}, "values": {"host_band_gap_in_HSE06_eV": 2.42, "stable_charges": [2, 1, 0], "transition_levels": [{"charges": "+2/+1", "above_valence_band_eV": 1.09, "below_conduction_band_eV": 1.33}, {"charges": "+1/0", "above_valence_band_eV": 1.5, "below_conduction_band_eV": 0.92}], "formation_energy_with_fermi_level_at_valence_band_top_eV": {"+2": -0.98, "+1": 0.11, "0": 1.61, "-1": 4.77}, "formation_energy_with_fermi_level_in_mid_gap_eV": 1.32, "growth_for_these_energies": {"favours_the_defect": "most", "chemical_potentials_from_elements_at_0_K_eV": {"Sn": -0.54, "Zn": -1.33}, "in_equilibrium_with": ["solid SnSe from the Materials Project"]}, "unpaired_electrons": {"+2": 0, "+1": 1, "0": 0}}, "bader_charges": {"method": "Bader's partition of r²SCAN's density in our DFT code, on VASP's structures and spins, in units of e. They are usually much smaller than formal charges.", "by_the_cell's_charge": {"+2": {"guest": 1.34, "atom_that_it_replaces": 0.84, "nearest_neighbours": [{"element": "Se", "count": 4, "mean_charge": -0.74, "in_the_perfect_crystal": -0.84}]}, "+1": {"guest": 1.07, "atom_that_it_replaces": 0.84, "nearest_neighbours": [{"element": "Se", "count": 4, "mean_charge": -0.78, "in_the_perfect_crystal": -0.84}]}, "0": {"guest": 0.91, "atom_that_it_replaces": 0.84, "nearest_neighbours": [{"element": "Se", "count": 4, "mean_charge": -0.85, "in_the_perfect_crystal": -0.84}]}}}, "second_code": {"method": "Our DFT code repeated the stable states in r²SCAN as single points on VASP's structures and spins, with its own PAW files and its own energies of the elements. It then searched each for a lower electronic state, with the spin free and the atoms held. The structures, the band edges, any change in a larger supercell and any hydrogen-like estimate are taken from the first calculation, so those aren't checked.", "levels_above_valence_band": {"(+2/+1)": {"VASP_eV": 1.09, "dft_eV": 1.12, "difference_as_percent_of_the_gap": 1.0}, "(+1/0)": {"VASP_eV": 1.5, "dft_eV": 1.51, "difference_as_percent_of_the_gap": 0.1}}, "formation_energy_from_the_elements_in_mid_gap": {"VASP_eV": 2.11, "dft_eV": 2.12, "difference_as_percent": 0.2}, "search_by_charge": {"+2": "It found no state more than 0.05 eV lower.", "+1": "It found no state more than 0.05 eV lower.", "0": "It found no state more than 0.05 eV lower."}}, "g0w0": {"method": "Our DFT code ran G₀W₀ from r²SCAN, without spin–orbit coupling, on the host's own cell, with a k-mesh of 4×4×4, and on the defect's closed shells, with the supercell's 54 sites and one k-point. A closed shell's quasiparticle gives the level with the atoms held, and our own code corrects that for the cell's size, taking its charge as a point. VASP's energy of the relaxation that follows is added where an electron leaves, and subtracted where one arrives. A level that takes several electrons at once is the mean of its steps. These levels weren't converged in the cell's size or checked against measurements, and a d or f level can depend strongly on the functional from which G₀W₀ starts.", "host's_gap_eV": 2.77, "levels": {"(+2/+1)": {"r²SCAN's_level_as_percent_of_HSE06's_gap": 45, "G₀W₀'s_level_above_its_valence_band_eV": 1.33, "as_percent_of_its_gap": 48, "steps": [{"from_charge": 2, "to_charge": 1, "change_in_a_larger_supercell_eV": -0.02}]}, "(+1/0)": {"r²SCAN's_level_as_percent_of_HSE06's_gap": 62, "G₀W₀'s_level_above_its_valence_band_eV": 1.68, "as_percent_of_its_gap": 61, "steps": [{"from_charge": 0, "to_charge": 1, "change_in_a_larger_supercell_eV": 0.01}]}}}}, "HSE06": {"method": {"name": "HSE06 supercell at one k-point, with the atoms relaxed from where r²SCAN left them after a search in PBEsol, and corrected for its size, with r²SCAN's changes of energy in a larger supercell of 128 atoms", "program": "Our DFT code, after the semilocal runs in VASP 6.6.1, with our own scripts for the search, the relaxations and the size correction", "known_error": "As it's run here, against 18 measured levels of s and p elements on a site (13 in Si or Ge), this method was 0.08 eV off on average, or 9% of the gap (36% at worst), and mostly too high, where guessing mid-gap is 32% off. That passed our mark. The tests of the method as it's run here weren't blind: the calculation, and our rules for which values count, were refined after results on those cases had been seen, though nothing was fitted to them."}, "values": {"host_band_gap_eV": 2.42, "stable_charges": [2, 1, 0], "transition_levels": [{"charges": "+2/+1", "above_valence_band_eV": 1.22, "below_conduction_band_eV": 1.2}, {"charges": "+1/0", "above_valence_band_eV": 1.5, "below_conduction_band_eV": 0.92}], "capture_of_a_carrier": {"charge_before": 1, "captures": "hole", "zero_phonon_line_eV": 1.22, "mean_phonon_energy_meV": 22, "huang_rhys_factor": 22.2, "classical_barrier_to_nonradiative_capture_eV": 0.27, "emission_peak_if_radiative_eV": 0.73, "emission_width_at_300_K_eV": 0.39}}}, "DD-RSH-CAM": {"method": {"name": "DD-RSH-CAM supercell at one k-point, with the atoms relaxed from where r²SCAN left them after a search in PBEsol, and corrected for its size, with r²SCAN's changes of energy in a larger supercell of 128 atoms", "program": "Our DFT code, after the semilocal runs in VASP 6.6.1, with our own scripts for the search, the relaxations and the size correction", "known_error": "As it's run here, against 16 measured levels of s and p elements on a site (13 in Si or Ge), this method was 0.10 eV off on average, or 10% of the gap (42% at worst), and mostly too high, where guessing mid-gap is 31% off. That passed our mark. It gave no value for 2 more. The tests of the method as it's run here weren't blind: the calculation, and our rules for which values count, were refined after results on those cases had been seen, though nothing was fitted to them."}, "values": {"host_band_gap_eV": 3.08, "stable_charges": [2, 1, 0], "transition_levels": [{"charges": "+2/+1", "above_valence_band_eV": 1.61, "below_conduction_band_eV": 1.47}, {"charges": "+1/0", "above_valence_band_eV": 1.82, "below_conduction_band_eV": 1.27}], "capture_of_a_carrier": {"charge_before": 1, "captures": "hole", "zero_phonon_line_eV": 1.61, "mean_phonon_energy_meV": 23, "huang_rhys_factor": 22.7, "classical_barrier_to_nonradiative_capture_eV": 0.57, "emission_peak_if_radiative_eV": 1.09, "emission_width_at_300_K_eV": 0.4}}}}, "formation_energy_from_the_elements_in_mid_gap": {"about": "The guest comes from its element at 0 K, and any atom that it replaces returns to its own, so no compound limits their chemical potentials. The Fermi level is in the middle of HSE06's gap, and each method has its own lowest charge there. The elements have r²SCAN's structures and magnetic orders in each method, but for weak moments and moves worth under 0.05 eV, and any change that r²SCAN found in a larger supercell is added in each. Unless it's noted otherwise, the r²SCAN and rev-vdW-DF2 values are VASP's, shifted by our DFT code's difference from it on single points in r²SCAN. The HSE06 value comes from the same code and supercells as its levels, with no dispersion forces. The rev-vdW-DF2 value comes from single points in VASP on r²SCAN's structures and spins, at each charge within 0.5 eV of the lowest in r²SCAN. HSE06's and rev-vdW-DF2's formation energies haven't been checked against measurements. The charge in mid-gap is +1 in r²SCAN, +2 in HSE06, +1 in rev-vdW-DF2.", "r²SCAN": {"program": "VASP, shifted towards our DFT code", "charge": 1, "energy_eV": 2.12}, "HSE06": {"program": "our DFT code", "charge": 2, "energy_eV": 2.26, "by_charge_with_fermi_level_at_valence_band_top_eV": {"+2": -0.16, "+1": 1.06, "0": 2.57}}, "rev-vdW-DF2": {"program": "VASP, shifted towards our DFT code", "charge": 1, "energy_eV": 1.84}, "agreement": {"on_the_sign": "they agree", "spread_eV": 0.42, "spread_as_percent_of_the_mean_size": 20}}, "explaining_quantities": {"about": "These are for the first supercell, and the charges that came out stable, except those whose energy is only an estimate. Each functional relaxes from the last one's structure, and stops once it's predicted to gain under 8 meV more (16 in r²SCAN, after its first step), so distances may be a few hundredths of an Å off its own minimum, or still the last one's. One k-point can split bonds that should be equal, by as much as 6% for a soft centre in a narrow gap, and so a splitting of that size doesn't show a real distortion. A guest's move off its site may be false too. Orbitals are Kohn–Sham ones at the supercell's one k-point, which misses the band edges, and count from that functional's own valence-band top with no correction for the cell's charge, so they aren't transition levels. The nearest atoms needn't all be bonded.", "host_band_edges_on_r²SCAN's_structure_with_the_mean_potentials_aligned": {"r²SCAN": {"valence_band_top_eV": 0.0, "conduction_band_bottom_eV": 1.86}, "HSE06": {"valence_band_top_eV": -0.34, "conduction_band_bottom_eV": 2.08}}, "host_static_permittivity_in_r²SCAN_principal_values": [9.5, 9.5, 9.5], "r²SCAN": {"moments_and_shares": "within VASP's atomic spheres", "nearest_atoms_of_the_replaced_atom_Å": {"Se": [2.45, 2.45, 2.46, 2.46]}, "by_charge": {"+2": {"nearest_atoms_Å": {"Se": [2.54, 2.55, 2.55, 2.55]}, "guest_off_its_site_Å": 0.03, "largest_move_of_a_host_atom_Å": 0.13, "the_cell's_moment_μB": 0, "highest_filled_orbital": {"eV": -0.17, "percent_on_the_guest": 0}, "lowest_empty_orbital": {"eV": 1.56, "percent_on_the_guest": 30}}, "+1": {"no_atom_moved_in_this_functional": true, "nearest_atoms_Å": {"Se": [2.68, 2.69, 2.69, 2.69]}, "guest_off_its_site_Å": 0.05, "largest_move_of_a_host_atom_Å": 0.25, "the_cell's_moment_μB": 1, "moment_on_the_guest_μB": 0.18, "highest_filled_orbital": {"eV": 1.04, "percent_on_the_guest": 28}, "lowest_empty_orbital": {"eV": 1.53, "percent_on_the_guest": 29}}, "0": {"no_atom_moved_in_this_functional": true, "nearest_atoms_Å": {"Se": [2.74, 2.75, 2.75, 2.88]}, "guest_off_its_site_Å": 0.72, "largest_move_of_a_host_atom_Å": 0.48, "the_cell's_moment_μB": 0, "highest_filled_orbital": {"eV": 0.97, "percent_on_the_guest": 28}, "lowest_empty_orbital": {"eV": 2.78, "percent_on_the_guest": 18}}}}, "HSE06": {"moments_and_shares": "Hirshfeld's and Voronoi's, in our DFT code", "nearest_atoms_of_the_replaced_atom_Å": {"Se": [2.45, 2.45, 2.46, 2.46]}, "by_charge": {"+2": {"no_atom_moved_in_this_functional": true, "nearest_atoms_Å": {"Se": [2.54, 2.55, 2.55, 2.55]}, "guest_off_its_site_Å": 0.03, "largest_move_of_a_host_atom_Å": 0.13, "the_cell's_moment_μB": 0, "highest_filled_orbital": {"eV": -0.21, "percent_on_the_guest": 0}, "lowest_empty_orbital": {"eV": 2.19, "percent_on_the_guest": 23}}, "+1": {"nearest_atoms_Å": {"Se": [2.66, 2.66, 2.67, 2.67]}, "guest_off_its_site_Å": 0.05, "largest_move_of_a_host_atom_Å": 0.24, "the_cell's_moment_μB": 1, "moment_on_the_guest_μB": 0.2, "highest_filled_orbital": {"eV": 1.29, "percent_on_the_guest": 23}, "lowest_empty_orbital": {"eV": 2.17, "percent_on_the_guest": 23}}, "0": {"nearest_atoms_Å": {"Se": [2.71, 2.74, 2.74, 2.84]}, "guest_off_its_site_Å": 0.72, "largest_move_of_a_host_atom_Å": 0.46, "the_cell's_moment_μB": 0, "highest_filled_orbital": {"eV": 1.11, "percent_on_the_guest": 24}, "lowest_empty_orbital": {"eV": 3.38, "percent_on_the_guest": 17}}}}, "DD-RSH-CAM": {"moments_and_shares": "Hirshfeld's and Voronoi's, in our DFT code", "nearest_atoms_of_the_replaced_atom_Å": {"Se": [2.45, 2.45, 2.46, 2.46]}, "by_charge": {"+2": {"nearest_atoms_Å": {"Se": [2.52, 2.52, 2.52, 2.53]}, "guest_off_its_site_Å": 0.03, "largest_move_of_a_host_atom_Å": 0.12, "the_cell's_moment_μB": 0, "highest_filled_orbital": {"eV": -0.23, "percent_on_the_guest": 0}, "lowest_empty_orbital": {"eV": 2.83, "percent_on_the_guest": 24}}, "+1": {"nearest_atoms_Å": {"Se": [2.65, 2.65, 2.66, 2.66]}, "guest_off_its_site_Å": 0.06, "largest_move_of_a_host_atom_Å": 0.23, "the_cell's_moment_μB": 1, "moment_on_the_guest_μB": 0.21, "highest_filled_orbital": {"eV": 1.5, "percent_on_the_guest": 24}, "lowest_empty_orbital": {"eV": 2.75, "percent_on_the_guest": 24}}, "0": {"nearest_atoms_Å": {"Se": [2.72, 2.74, 2.74, 2.84]}, "guest_off_its_site_Å": 0.8, "largest_move_of_a_host_atom_Å": 0.47, "the_cell's_moment_μB": 0, "highest_filled_orbital": {"eV": 1.21, "percent_on_the_guest": 25}, "lowest_empty_orbital": {"eV": 3.92, "percent_on_the_guest": 22}}}}}, "structure": {"host": {"relaxed_in": "r²SCAN", "relaxed_by": "our DFT code", "cell": {"a": 5.667}, "sites": [["Zn", "4a", 0, 0, 0], ["Se", "4c", 0.25, 0.25, 0.25]], "starting_structure": "a measured one from the Crystallography Open Database"}, "defect_in_r²SCAN": {"supercell_vectors_Å": [[-8.5, 0.0, 8.5], [0.0, 8.5, 8.5], [-8.5, 8.5, 0.0]], "the_16_nearest_atoms_from_the_guest_by_charge_Å": {"+2": [["Se", -1.49, 1.44, -1.48], ["Se", -1.45, -1.5, 1.46], ["Se", 1.46, -1.5, -1.45], ["Se", 1.49, 1.43, 1.49], ["Zn", 0.07, 2.87, -2.9], ["Zn", 2.9, 2.87, -0.06], ["Zn", 2.89, 0.04, -2.89], ["Zn", -2.88, 0.04, 2.89], ["Zn", -0.07, 2.87, 2.91], ["Zn", -2.91, 2.88, 0.07], ["Zn", -2.88, -2.92, -0.07], ["Zn", -0.07, -2.92, -2.88], ["Zn", -2.9, -0.11, -2.9], ["Zn", 2.9, -0.11, 2.9], ["Zn", 2.89, -2.91, 0.08], ["Zn", 0.09, -2.92, 2.89]], "+1": [["Se", -1.54, 1.56, -1.54], ["Se", 1.53, 1.59, 1.53], ["Se", 1.54, -1.52, -1.59], ["Se", -1.59, -1.52, 1.54], ["Zn", 0.01, -2.85, 2.86], ["Zn", 2.86, -2.85, 0.01], ["Zn", 2.86, -0.01, 2.86], ["Zn", -0.06, -2.85, -2.91], ["Zn", -2.91, -2.85, -0.06], ["Zn", -2.89, -0.02, -2.89], ["Zn", -0.07, 2.92, 2.87], ["Zn", -2.92, 0.07, 2.87], ["Zn", 2.87, 2.92, -0.07], ["Zn", 2.87, 0.07, -2.92], ["Zn", -2.9, 2.91, 0.03], ["Zn", 0.03, 2.91, -2.9]], "0": [["Se", 1.2, 2.14, 1.2], ["Se", -2.15, -1.12, 1.31], ["Se", 1.31, -1.13, -2.14], ["Se", -1.63, 1.72, -1.63], ["Zn", -0.45, -2.4, 2.53], ["Zn", 2.53, -2.4, -0.44], ["Zn", 2.5, 0.53, 2.5], ["Se", 1.0, -3.7, 1.0], ["Se", 1.01, -0.91, 3.84], ["Se", 3.85, -0.92, 1.01], ["Zn", -0.38, -2.41, -3.29], ["Zn", -3.3, -2.41, -0.38], ["Zn", -0.43, 3.37, 2.5], ["Zn", 2.5, 3.38, -0.43], ["Zn", 2.54, 0.55, -3.33], ["Zn", -3.34, 0.55, 2.54]]}}}, "notes": {"on all the methods": ["Charges from +2 to −2 were calculated, in a supercell of 54 atoms whose images lie 12.0 Å apart. There, at one mean-value k-point, away from Γ, VASP relaxed 47 defect structures with PBEsol, and then, with r²SCAN, the best at each charge that the defect held. A relaxation stops, often at its first step in the second functional, once it is predicted to gain under 4 meV more in the first or 8 meV in the second (16 after its first step), and that gain is counted. One that runs out of steps may have up to 50 meV left. The size correction (after Kumagai and Oba) uses a static permittivity of 9.5. Of the structures in PBEsol, 20 began from random distortions, at charges of +2, +1 and 0. Where PBEsol left other forms near the best there, the lowest few were relaxed in r²SCAN too. Last, eight in PBEsol began from the best structure of a nearby charge. That stage found no clearly lower state that is counted.", "Only the nearest neighbours are listed, so longer bonds may be left out.", "Every value leaves out spin–orbit coupling, which in r²SCAN narrows the host's gap by 0.12 eV (7%).", "The host was relaxed with its symmetry kept. On a coarser k-mesh that both codes took, VASP's gap with the supercell's PAW files differs from our DFT code's in HSE06 by −0.020 eV (−0.8%), and in DD-RSH-CAM by −0.033 eV (−1.1%).", "DD-RSH-CAM's share of exact exchange comes from the electronic permittivity in r²SCAN, and wasn't made self-consistent. Fitted to the screening in the random-phase approximation on r²SCAN's bands, its inverse range is 1.23 Å⁻¹.", "The search can still miss a lower structure. In 91 settled defects of a random sample, twelve further random starting structures at each charge that they held lowered the least energy at some Fermi level by over 0.1 eV in 11, in r²SCAN's first supercell. The median of those falls was 0.4 eV (17% of the gap), and the largest 1.9 eV. Counting unstable charges too, 27 of 424 states fell by over 0.1 eV. This record's values include no such further random structures.", "To scale any error here, 0.1 eV is 4.1% of this crystal's gap in HSE06. The tests and other runs of ours that the methods' notes cite mostly used earlier builds of the programs."], "on r²SCAN": ["Aligned by the mean electrostatic potential, HSE06's valence-band top lies 0.34 eV below r²SCAN's, and its conduction-band bottom 0.22 eV above r²SCAN's, whose gap is 1.86 eV with the supercell's settings. Unless it is said below, a deep level stays put while those edges move, so its depth changes by that edge's shift.", "With r²SCAN, VASP also relaxed the states that are stable or nearly so in a larger supercell, of 128 atoms whose images lie 16.0 Å apart, and corrected them likewise. That changed their energies by −0.01 eV at +2, −0.03 eV at +1 and −0.02 eV at 0. The results include those changes, while the structures and the relaxation that follows a capture are the first cell's. Any other charge takes the change of the nearest one that was repeated. Counting from the valence-band top, the first cell alone gave (+2/+1) at 1.11 eV; (+1/0) at 1.50 eV.", "At a charge of +2, it has 4 Se at 2.55 Å, where Zn had 4 Se at 2.45 Å. At a charge of +1, with one unpaired electron and 90% of the atoms' spin on one Sn and four Se, it has 4 Se at 2.69 Å, where Zn had 4 Se at 2.45 Å. At a charge of 0, it has 4 Se at 2.74 to 2.88 Å, where Zn had 4 Se at 2.45 Å, and lies 0.7 Å off the site.", "The atoms then move, by 3.1 amu^½ Å in mass-weighted distance, and give 0.56 eV to phonons, so the emission peaks at 0.77 eV. Of that relaxation, 0.09 eV is the correction for the cell's size, mostly for the ions' polarisation beyond it. The motion and its forces are only those within the cell. By the forces that set off that motion, the phonons' mean energy is 24 meV, and so the Huang–Rhys factor is 23. That makes the band 0.27 eV wide at half its height in the cold, and 0.42 eV at 300 K. The two states' parabolas cross 0.26 eV up, which is the classical barrier to capture without light. Any error in HSE06's gap passes into these energies. Stiff modes rule the phonons' mean energy, so the Huang–Rhys factor is a lower bound. In our tests of an earlier version of this method in GaN, emission peaks were 0.15 to 0.9 eV too low, or 4 to 26% of its gap.", "With the Fermi level at the valence-band top, the formation energy is 7.54 eV at a charge of −2. By these runs that charge is never stable, and in a larger cell the defect may not keep it.", "With the Fermi level less than 0.49 eV above the valence-band top its energy is below zero, so it would form until it had pushed the Fermi level back.", "HSE06 often makes so wide a gap too narrow, by a few tenths of an eV or, in the widest, by over 2 eV, so levels may lie further from one edge or both than is given, and one just inside the true gap may be missed. The edges' error also passes into the formation energies of charged states, and of those with a shallow or localised carrier.", "The chemical potentials rest on energies at 0 K in r²SCAN, by our DFT code, of the elements, the host and any competing phases, each relaxed within its symmetry and searched for lower magnetic states in small cells. Those phases were picked from lists of known and predicted crystals by earlier calculations and learned potentials' estimates, so one may have been missed. Unmeasured cells that seem to be only the host with a little of the guest weren't counted.", "The formation energy depends only on the difference between the two chemical potentials, and other pairs may give the same."], "on HSE06": ["Our DFT code then relaxed the perfect cell and five of the defect's structures in HSE06, on the same lattice. The perfect cell's atoms hardly moved. The valence-band top is the perfect cell's highest level, moved by HSE06's step from its k-point to the true top, and the gap of 2.4 eV is HSE06's by our DFT code.", "At each structure's end our DFT code searched for a lower electronic state, with the net spin free. The atoms were held in that search, so it can miss a state that is lower only once they have moved. For the states that count it found none more than 0.03 eV lower.", "With r²SCAN, VASP also relaxed the states that are stable or nearly so in a larger supercell, of 128 atoms whose images lie 16.0 Å apart, and corrected them likewise. That changed their energies by −0.01 eV at +2, −0.03 eV at +1 and −0.02 eV at 0. HSE06 wasn't run in that cell, and its energies at those charges are given the same changes. Any other charge takes the change of the nearest one that was repeated.", "As the Fermi level rises through the gap, the defect's charge goes from +2 to +1, then 0. (+2/+1) lies 1.22 eV above the valence-band top and 1.20 eV below the conduction-band bottom. (+1/0) lies 1.50 eV above the valence-band top and 0.92 eV below the conduction-band bottom. No negative state was found to be stable in the gap.", "Counting from the valence-band top, the study from r²SCAN's energies, in the same gap, has (+2/+1) at 1.09 eV; (+1/0) at 1.50 eV.", "At a charge of +2, it has 4 Se at 2.55 Å, where Zn had 4 Se at 2.45 Å. At a charge of +1, with one unpaired electron and 82% of the atoms' spin on one Sn and four Se, it has 4 Se at 2.67 Å, where Zn had 4 Se at 2.45 Å. At a charge of 0, it has 4 Se at 2.71 to 2.84 Å, where Zn had 4 Se at 2.45 Å, and lies 0.7 Å off the site.", "The defect's own relaxation in HSE06 gained 0.00 eV at +2, 0.01 eV at +1, 0.00 eV at 0, 0.01 eV at −1 and 0.02 eV at −2.", "At a charge of +1 the defect can capture a hole from the valence-band top, which frees 1.22 eV. The atoms then move, by 2.9 amu^½ Å in mass-weighted distance, and give 0.50 eV to phonons, so the emission peaks at 0.73 eV. Of that relaxation, 0.10 eV is the correction for the cell's size, mostly for the ions' polarisation beyond it. The motion and its forces are only those within the cell. By the forces that set off that motion, the phonons' mean energy is 22 meV, and so the Huang–Rhys factor is 22. That makes the band 0.25 eV wide at half its height in the cold, and 0.39 eV at 300 K. The two states' parabolas cross 0.27 eV up, which is the classical barrier to capture without light. Any error in HSE06's gap passes into these energies. Stiff modes rule the phonons' mean energy, so the Huang–Rhys factor is a lower bound. This hybrid's light, as it's calculated here, wasn't checked against measurement.", "HSE06 often makes so wide a gap too narrow, by a few tenths of an eV or, in the widest, by over 2 eV, so levels may lie further from one edge or both than is given, and one just inside the true gap may be missed."], "on DD-RSH-CAM": ["Our DFT code then relaxed the perfect cell and five of the defect's structures in DD-RSH-CAM, on the same lattice. The perfect cell's atoms hardly moved. The valence-band top is the perfect cell's highest level, moved by DD-RSH-CAM's step from its k-point to the true top, and the gap of 3.1 eV is DD-RSH-CAM's by our DFT code. DD-RSH-CAM's share of exact exchange falls from 100% at short range to 16% at long range, which is the inverse of the crystal's electronic permittivity, and is half way between at 0.4 Å.", "At each structure's end our DFT code searched for a lower electronic state, with the net spin free. The atoms were held in that search, so it can miss a state that is lower only once they have moved. For the states that count it found none more than 0.03 eV lower.", "With r²SCAN, VASP also relaxed the states that are stable or nearly so in a larger supercell, of 128 atoms whose images lie 16.0 Å apart, and corrected them likewise. That changed their energies by −0.01 eV at +2, −0.03 eV at +1 and −0.02 eV at 0. DD-RSH-CAM wasn't run in that cell, and its energies at those charges are given the same changes. Any other charge takes the change of the nearest one that was repeated.", "As the Fermi level rises through the gap, the defect's charge goes from +2 to +1, then 0. (+2/+1) lies 1.61 eV above the valence-band top and 1.47 eV below the conduction-band bottom. (+1/0) lies 1.82 eV above the valence-band top and 1.27 eV below the conduction-band bottom. No negative state was found to be stable in the gap (though the crossing (0/−1) lies only 0.44 eV inside the conduction band).", "Counting from the valence-band top, the study from r²SCAN's energies, in HSE06's gap of 2.4 eV, has (+2/+1) at 1.09 eV; (+1/0) at 1.50 eV.", "At a charge of +2, it has 4 Se at 2.52 Å, where Zn had 4 Se at 2.45 Å. At a charge of +1, with one unpaired electron and 83% of the atoms' spin on one Sn and four Se, it has 4 Se at 2.66 Å, where Zn had 4 Se at 2.45 Å. At a charge of 0, it has 4 Se at 2.72 to 2.84 Å, where Zn had 4 Se at 2.45 Å, and lies 0.8 Å off the site.", "At a charge of −2 it can rearrange, but the best such structure that was found misses being stable by 0.71 eV where it comes nearest: it has 4 Se at 2.64 to 3.05 Å and 2 Zn at 2.66 Å, where Zn had 4 Se at 2.45 Å, and lies 1.0 Å off the site, and one Se atom has moved 1.2 Å away from the defect's site.", "The defect's own relaxation in DD-RSH-CAM gained 0.00 eV at +2, 0.02 eV at +1, 0.03 eV at 0, 0.03 eV at −1 and 0.05 eV at −2.", "At a charge of +1 the defect can capture a hole from the valence-band top, which frees 1.61 eV. The atoms then move, by 3.2 amu^½ Å in mass-weighted distance, and give 0.52 eV to phonons, so the emission peaks at 1.09 eV. Of that relaxation, 0.09 eV is the correction for the cell's size, mostly for the ions' polarisation beyond it. The motion and its forces are only those within the cell. By the forces that set off that motion, the phonons' mean energy is 23 meV, and so the Huang–Rhys factor is 23. That makes the band 0.26 eV wide at half its height in the cold, and 0.40 eV at 300 K. The two states' parabolas cross 0.57 eV up, which is the classical barrier to capture without light. Any error in DD-RSH-CAM's gap passes into these energies. Stiff modes rule the phonons' mean energy, so the Huang–Rhys factor is a lower bound. This hybrid's light, as it's calculated here, wasn't checked against measurement.", "The charge +1 is stable by only 0.10 eV, which is within this method's error, so it may not be stable at all."]}, "run_times": ["HSE06 single point, with a search for lower states, in our DFT code, 2 runs (54 atoms): 165 to 204 s each on 8 vCPUs (AMD EPYC, Intel Xeon).", "HSE06 relaxation, with a search for lower states, in our DFT code, 6 runs (54 atoms): 67 to 450 s each on 8 vCPUs (AMD EPYC).", "HSE06 band edges of the host in our DFT code (2 atoms): 4 s on 16 vCPUs (AMD EPYC).", "DD-RSH-CAM single point, with a search for lower states, in our DFT code, 2 runs (54 atoms): 102 to 207 s each on 8 vCPUs (AMD EPYC).", "DD-RSH-CAM relaxation, with a search for lower states, in our DFT code, 6 runs (54 atoms): 143 to 787 s each on 8 vCPUs (AMD EPYC).", "DD-RSH-CAM band edges of the host in our DFT code (2 atoms): 8 s on 16 vCPUs (AMD EPYC).", "HSE06 single point of a reference in our DFT code, 2 runs (2 atoms): 12 to 15 s each on 8 vCPUs (AMD EPYC).", "r²SCAN single point, with a search for lower states, in our DFT code, 4 runs (54 atoms): 35 to 99 s each on 8 vCPUs (AMD EPYC).", "r²SCAN single point of a reference in our DFT code, 2 runs (2 atoms): 4 s each on 8 vCPUs (AMD EPYC).", "G₀W₀ of the host in our DFT code (2 atoms): 6 s on 16 vCPUs (AMD EPYC).", "G₀W₀ of a doped supercell in our DFT code, 2 runs (54 atoms): 51 to 573 s each on 16 vCPUs (AMD EPYC, Intel Xeon)."]}